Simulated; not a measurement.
{"formula": "AgTe2Se4", "space_group": "P-1", "property": "optical response and colour of a metal", "method": {"name": "r²SCAN+rVV10", "program": "dft", "known_error": "In our tests on 21 metals, its reflectance near 633 nm missed the measured one by 4 percentage points in the median, but by 19 to 28 in copper, TiN and AuAl₂, and in an earlier test by 38 in VN."}, "notes": ["The spectrum is that of independent particles, without local fields or spin–orbit coupling. The free electrons' damping isn't calculated, but taken as 0.1 eV. The transitions between bands are smeared by 0.1 eV, and their lifetimes, which would smooth peaks and dips, are left out.", "A reflectance is a flat surface's at normal incidence, and the colour is that of its mirror reflection in daylight. They and ε are means over polarisations. The film is free-standing and has that mean ε, and the sunlight is AM1.5G. The sphere is far smaller than the wavelength, and a value for a range is a mean over photon energy.", "The lowest plasmon is taken as the first energy at which ε₁ rises through zero with an ε₂ under 2, or under 5 if that zero is sharp. The strongest peak of energy loss can lie far higher. Over 8 eV ε₁ often grazes zero, so the plasmon can be many eV wide, and another zero could have counted. Its energy hasn't been tested against measurement."], "values": {"unscreened_plasma_energy_of_free_electrons_eV": 2.95, "least_unscreened_plasma_energy_over_polarisations_eV": 2.43, "polarisation_of_plasmon_and_onset": "in the direction in which the crystal conducts best", "lowest_plasmon_eV": 17.93, "interband_onset_eV": null, "reflectance_percent": {"450 nm": 58, "550 nm": 57, "633 nm": 54, "650 nm": 54}, "permittivity_at_633_nm": {"ε1": 14, "ε2": 29}, "interband_ε2": {"0.5 eV": 12, "0.75 eV": 18, "1 eV": 20, "1.25 eV": 16, "1.5 eV": 18, "2 eV": 29, "3 eV": 21, "5 eV": 2.7}, "colour_CIELAB": {"L*": 80, "a*": -2, "b*": -2, "C*": 3}, "sunlight_absorbed_by_an_opaque_piece_percent": 47, "daylight_through_a_10_nm_film_percent": 14, "width_of_hyperbolic_range_eV": 0.0, "absorption_of_a_small_sphere_in_water_um2_per_um3": {"400 to 700 nm": 10, "700 to 1350 nm": 3.7}, "mean_interband_ε2_from_800_to_2500_nm": 17}, "structure": {"cell": {"a": 4.094, "b": 6.833, "c": 7.122, "alpha": 71.03, "beta": 84.17, "gamma": 88.77}, "sites": [["Ag", "1a", 0, 0, 0], ["Te", "1e", 0.5, 0.5, 0], ["Te", "1g", 0, 0.5, 0.5], ["Se", "2i", 0.0303, 0.7393, 0.7496], ["Se", "2i", 0.4412, 0.7758, 0.2198]], "relaxed_in": "r²SCAN+rVV10", "starting_structure": "a calculated one from the Alexandria database"}, "ground_state": {"method": "r²SCAN+rVV10", "program": "dft", "energy_above_hull_meV_per_atom": 65, "magnetic_order": "none"}, "notes_on_the_results": {"notes": ["The free electrons' plasma energy is 2.95 eV (3.4 at 22° from c, 2.9 at 47° from a and 2.4 at 36° from b). The plasmon is given for light polarised in the direction in which the crystal conducts best. That polarisation's ε₁ first rises through zero at 0.53 eV, but with an ε₂ of 26 that is too damped to count as a plasmon. The lowest zero that is sharp, or has little loss, is the plasmon at 17.93 eV.", "Up to 8 eV, the mean ε₂ of the transitions between bands has local peaks of 22 at 0.9 eV and 32 at 2.3 eV. For light polarised in the direction in which the crystal conducts best, the ε₂ of the transitions between bands is already over 1 at 0.3 eV, the lowest energy that is looked at, so no onset is given. A clear window, in which it stays under 1 just above the plasmon, is looked for only where the plasmon lies under 5 eV.", "At 633 nm, by axis, ε is 5.6 + 20i at 46° from a, 18 + 35i at 45° from a and 19 + 32i at 17° from b. Depending on the polarisation, the reflectance runs from 49 to 61%, a contrast of 12 points.", "The absorption of a small sphere of it in water has no strong, clear peak between 0.5 and 5 eV, but rises to 136 μm² per μm³ by 5 eV. The sphere's plasmon needs ε₁ near −3.5 and a small ε₂.", "From 5.32 eV to 7.87 eV, ε₁ is negative for one polarisation and positive for another, and that is the widest of several such stretches. But to count as hyperbolic it has to be larger in size than ε₂ in both, and no such range is 0.05 eV wide. Within that stretch it comes nearest at 5.72 eV, where ε is −2.5 + 2.0i at 23° from b and 1.3 + 3.3i at 32° from a."]}, "run_times": {"this_property": ["r²SCAN+rVV10 single point with independent-particle optics (7 atoms, 360 k-points, 110 bands, k·p interpolation between the k-points): 53 s on 16 vCPUs (AMD EPYC)."]}}